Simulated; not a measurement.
{"formula": "Sr2Rh2Sn", "space_group": "C2/c", "property": "relaxed structure and formation energy", "method": {"name": "r²SCAN", "program": "dft", "known_error": "On alloys and other crystals with few anions or none in our tests, it missed measured formation enthalpies by 0.05 eV per atom and volumes by 1.5% on average. Its competing phases and elements may have used any of our builds. Put on one zero, their energies agreed within 0.13 meV per atom in nine of ten, but about one magnetic run in fifty ended in another state."}, "notes": ["A learned potential took the relaxation's first steps, and DFT finished it. No distortion of lower symmetry was looked for, except any that an order of spins or orbitals brings, so the crystal may be unstable against one.", "The values with spin–orbit coupling rest on a further run, with no atom moved. All the others leave it out.", "The hull is built from a list of measured and predicted phases of these elements, in the same method. Most of those were relaxed by a learned potential and then loosely by DFT, which in a few left the potential's cell as it was.", "In our tests the cohesive energies of 22 transition metals missed by 0.4 eV per atom on average, and a compound carries its elements' errors in proportion.", "The states at the Fermi level are averaged over about 0.1 eV.", "The formation energy is relative to fcc Sr (ferromagnetic in r²SCAN, unlike the real metal; the moments lower that metal by about 8 meV per Sr atom), fcc Rh and grey Sn.", "Our list of phases has no other structure of this formula, so none was compared.", "r²SCAN puts grey tin, the reference for Sn, about 0.1 eV per atom too far below white tin, the metal (against the real difference in Mehl et al., arXiv:2010.07168). So a metal's formation energy can be about 0.1 eV too high for each Sn atom, as our fit to measured intermetallics also finds, with a wide scatter. That changes its energy above the hull only where elemental Sn is a competing phase."], "structure": {"cell": {"a": 10.276, "b": 6.081, "c": 8.066, "beta": 103.13}, "sites": [["Sr", "8f", 0.146, 0.1366, 0.1439], ["Rh", "8f", 0.1394, 0.3532, 0.5061], ["Sn", "4e", 0, 0.6038, 0.25]], "relaxed_in": "r²SCAN", "before_relaxation": {"source": "a calculated one from the Alexandria database", "space_group": "C2/c", "cell": {"a": 10.41, "b": 6.1, "c": 8.098, "beta": 103.04}, "sites": [["Sr", "8f", 0.1464, 0.1365, 0.1444], ["Rh", "8f", 0.1392, 0.354, 0.5063], ["Sn", "4e", 0, 0.605, 0.25]]}}, "values": {"formation_energy_eV_per_atom": -0.575, "energy_above_hull_meV_per_atom": 0, "cohesive_energy_eV_per_atom": 4.12, "band_gap_eV": 0.0, "states_at_fermi_level_per_eV_per_atom": 0.45, "unenhanced_sommerfeld_coefficient_mJ_per_K2_per_mol_of_atoms": 1.07, "density_g_per_cm3": 6.76, "volume_Å3_per_atom": 24.54, "magnetic_order": "none", "formation_energy_with_spin_orbit_eV_per_atom": -0.573, "band_gap_with_spin_orbit_eV": 0.0, "states_at_fermi_level_with_spin_orbit_per_eV_per_atom": 0.45, "dimensions_of_bonding": 3, "is_polar": false, "nearest_neighbours_Å": {"Rh–Rh": 2.62, "Rh–Sn": 2.7, "Sr–Rh": 3.16}, "neighbours": {"Sr": "6 Rh at 3.16 to 3.29 Å, 4 Sn at 3.41 to 3.75 Å and 5 Sr at 3.74 to 3.88 Å", "Rh": "1 Rh at 2.62 Å, 2 Sn at 2.70 Å and 6 Sr at 3.16 to 3.29 Å", "Sn": "4 Rh at 2.70 Å and 8 Sr at 3.41 to 3.75 Å"}, "lowest_mixture_of_other_formulas": [{"formula": "Sr3Rh2Sn2", "space_group": "Pbcm", "share_of_atoms": 0.7, "formation_energy_eV_per_atom": -0.683, "structure_is_from": "Alexandria"}, {"formula": "SrRh2", "space_group": "Fd-3m", "share_of_atoms": 0.3, "formation_energy_eV_per_atom": -0.278, "structure_is_from": "the Materials Project"}], "energy_above_that_mixture_meV_per_atom": -13}, "notes_on_the_results": {"notes": ["The relaxed crystal is itself among the listed phases, one from OQMD.", "No lower state came from starting with parallel or opposed spins."]}, "run_times": {"relaxation_and_ground_state": ["The learned potential PET-MAD, first guess at the structure, which DFT may not use (10 atoms): 20 s on 4 vCPUs (AMD EPYC).", "r²SCAN single point, 2 runs (10 atoms): 15 s (144 k-points, light settings) and 24 s (48 k-points, spin-polarised) on 4 vCPUs (AMD EPYC).", "r²SCAN single point, 9 runs: from 11 s (10 atoms, 144 k-points, spin-polarised, light settings) to 16 s (20 atoms, 72 k-points, spin-polarised, light settings) on 16 vCPUs (AMD EPYC), summing to 2.0 min.", "r²SCAN relaxation (10 atoms, 180 k-points, 6 steps): 18 s on 16 vCPUs (AMD EPYC).", "r²SCAN single point with band energies (10 atoms, 192 k-points, bands at 268 k-points): 36 s on 16 vCPUs (AMD EPYC).", "r²SCAN single point with density of states (10 atoms, 75 k-points, 600-point k-mesh for the density of states): 13 s on 16 vCPUs (AMD EPYC).", "r²SCAN+SOC single point with density of states (10 atoms, 75 k-points, 600-point k-mesh for the density of states): 62 s on 16 vCPUs (AMD EPYC).", "Together these used 70 vCPU-minutes."]}}